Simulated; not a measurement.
{"formula": "Ho5Ga3", "space_group": "P6_3/mcm", "property": "magnetic ground state among collinear orders", "method": {"name": "r²SCAN", "program": "our DFT code", "known_error": "On metals with no moment on V to Ni or in an f shell in our tests, it told rightly whether a magnet has a net moment or is an antiferromagnet in 4 of 7, gave moments to 7 of 18 that have no magnetic order, and made weak magnets' moments several times too large. Its competing phases and elements may have used any of our builds. Put on one zero, their energies agreed within 0.13 meV per atom in nine of ten, but about one magnetic run in fifty ended in another state."}, "notes": ["The moments are spins alone, and a site's is that within a sphere whose radius is about 0.4 of its atom's shortest bond.", "A label such as Ho2 counts that element's sites, in the structure's order.", "The polarisation is averaged over about 0.1 eV.", "A real form can lie above another if it is made at high pressure or temperature. DFT can also misrank two forms, as r²SCAN puts rutile above anatase, and hcp Co above bcc.", "Ho is calculated as trivalent, with its 4f electrons held in the core, so their moment and levels are left out. Its PAW file is pslibrary's, regenerated with an added f projector that was set by agreement with VASP."], "caution": "Some of these results are doubtful; see the notes after them.", "values": {"magnetic_order_without_4f_moments": "ferromagnetic", "kind_of_order_is_decided_in_this_method": false, "net_moment_without_4f_moments_μB_per_formula_unit": 0.82, "magnetisation_without_4f_moments_T": 0.046, "site_moments_without_4f_moments_μB": {"Ho2": 0.06}, "spin_polarisation_at_fermi_level_percent_without_4f_moments": 2, "list_of_orders": [{"order": "parallel spins", "energy_meV_per_magnetic_atom": 0}, {"order": "no moments", "energy_meV_per_magnetic_atom": 10.8}]}, "structure": {"cell": {"a": 8.529, "c": 6.503}, "sites": [["Ho", "4d", "1/3", "2/3", 0], ["Ho", "6g", 0.2539, 0, 0.25], ["Ga", "6g", 0.6064, 0, 0.25]], "relaxed_in": "r²SCAN", "starting_structure": "a calculated one from the Materials Project"}, "ground_state": {"method": "r²SCAN", "program": "our DFT code", "energy_above_hull_meV_per_atom": 35}, "notes_on_the_results": {"notes": ["By their coarse meshes of k-points, the list's energies can be several meV off.", "Its only moments lie outside the 4f shells of Ho. The real crystal's order would be set by the 4f moments, which are left out.", "Another structure of this formula, one from the Materials Project in space group P4/ncc, lies 23 meV per atom below the crystal.", "The magnetic order is undecided, since a rougher run with opposed spins, which are slight within the atomic spheres, ended near or below parallel spins and wasn't followed up. The values are for the lowest of the other states. DFT often gives a metal weak moments, outside its 4f shells, that the real one lacks, so this one's may not be real. In the real crystal, ordered 4f spins can induce such weak moments, and set their order.", "No state is clearly lower than this one, of those found from eight collinear starts. The list's distances and energies, per magnetic atom, are from rougher runs with fewer k-points, on the structure relaxed from parallel spins. With the full k-points, and relaxed only where that promised a gain, the best other state lies 10.6 meV per magnetic atom higher. Most of the moment lies outside the spheres of the atoms that count as magnetic, so these energies aren't couplings between those atoms' spins. One rougher run, whose opposed spins are slight within the atomic spheres, ended 3.3 meV per magnetic atom above parallel spins, and isn't counted among the other states. So parallel spins may lead by less or not at all. The atoms that count as magnetic here are 3/5 of the Ho.", "Its lanthanide's own metal may have a lower magnetic order or stacking than we have counted, which could raise the energy above the hull slightly."]}}